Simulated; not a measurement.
{"formula": "Mg2GeO4", "space_group": "Fd-3m", "property": "band gap under pressure", "method": {"name": "r²SCAN, from cells of slightly less and more volume with the shape and atoms relaxed, at 0 K", "program": "dft", "known_error": "In our tests of r²SCAN on nine mostly stiff crystals without moments, the gap's dE/d ln V was on average 1.0 eV from the measured one and its dE/dP 7 meV per GPa, though a soft crystal's error per GPa can be many times that."}, "notes": ["The remaining notes are on the crystal's structure and ground state.", "The measured crystal that matches it was made under high pressure, and may be only metastable at normal pressure.", "The gap in r²SCAN is typically 20 to 30% too narrow, by our tests."], "caution": "The crystal's structure or ground state is in some doubt; see the notes after the results.", "values": {"gap_slope_with_pressure_meV_per_GPa": 43.2, "gap_slope_with_log_volume_eV": -7.66, "least_direct_gap_slope_with_log_volume_eV": -7.66, "hydrostatic_bulk_modulus_GPa": 177}, "measured": ["Measured: bulk modulus 179 GPa (spinel, single crystal, 298 K, adiabatic)."], "structure": {"origin_choice": 2, "cell": {"a": 8.248}, "sites": [["Mg", "16c", 0, 0, 0], ["Ge", "8b", 0.375, 0.375, 0.375], ["O", "32e", 0.2502, 0.2502, 0.2502]], "relaxed_in": "r²SCAN", "starting_structure": "a measured one from the Crystallography Open Database"}, "ground_state": {"method": "r²SCAN", "program": "dft", "energy_above_hull_meV_per_atom": 0, "band_gap_eV": 4.12, "magnetic_order": "none"}, "notes_on_the_results": {"notes": ["With 2% less and more volume (steps of 0.02 in ln V), and the shape and atoms relaxed, the pressure changes by +3.70 and −3.39 GPa, which is a bulk modulus of 177 GPa.", "The r²SCAN gap changes by +154 meV when squeezed and by −152 meV when stretched, so dE/d ln V is −7.66 eV and dE/dP is 43.2 meV per GPa.", "The gap stays direct, so the least direct gap has nearly the same slope.", "The remaining notes are on the crystal's structure and ground state.", "Learned potentials relaxed some other structures of this formula and put them higher, and DFT didn't calculate them, so one may still be lower."]}, "run_times": {"this_property": ["r²SCAN relaxation in a fixed cell, 3 runs (14 atoms, 7×7×7 k-mesh, 3 steps): 31 to 34 s each on 4 vCPUs (AMD EPYC), summing to 99 s.", "r²SCAN single point with band energies, 3 runs (14 atoms, 4×4×4 k-mesh, bands at 22 k-points): 4 s each on 4 vCPUs (AMD EPYC), summing to 12 s.", "Together these used 7.4 vCPU-minutes."]}}